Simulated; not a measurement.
{"formula": "Sr2PdAu4Ge3", "space_group": "P-4m2", "property": "plasma frequency and Fermi velocity", "method": {"name": "r²SCAN", "program": "The DFT code and BoltzTraP2 26.3.1", "known_error": "In our tests on 28 metals, its plasma frequencies missed the measured ones by 13% in the median and were mostly too high, most of all in the magnets Fe and FeSn, at 1.7 and 2.6 times the measured."}, "notes": ["BoltzTraP2 interpolated the bands from 252 irreducible k-points. The sums over the Fermi surface are at 300 K, without spin–orbit coupling. The plasma frequency is Drude's, unscreened. All electrons are taken to have one mean free path λ, which isn't calculated. Correlations that make electrons heavier are left out."], "structure": {"cell": {"a": 4.461, "c": 10.756}, "sites": [["Sr", "2g", 0, 0.5, 0.2461], ["Pd", "1a", 0, 0, 0], ["Au", "1c", 0.5, 0.5, 0.5], ["Au", "1d", 0, 0, 0.5], ["Au", "2g", 0, 0.5, 0.861], ["Ge", "1b", 0.5, 0.5, 0], ["Ge", "2g", 0, 0.5, 0.6284]], "relaxed_in": "r²SCAN", "starting_structure": "a calculated one from the Alexandria database"}, "values": {"plasma_frequency_eV": 4.47, "rms_fermi_velocity_1e5_m_per_s": 6.23, "resistivity_times_mean_free_path_1e-16_ohm_m2": 16.0, "lowest_plasma_frequency_eV": 3.13, "highest_plasma_frequency_eV": 5.01, "resistivity_times_mean_free_path_along_best_axis_1e-16_ohm_m2": 12.9, "resistivity_times_mean_free_path_along_worst_axis_1e-16_ohm_m2": 30.0}, "ground_state": {"method": "r²SCAN", "program": "dft", "energy_above_hull_meV_per_atom": 79, "magnetic_order": "none"}, "notes_on_the_results": {"notes": ["The plasma frequency is 5.01 eV in the ab plane and 3.13 along c, with a root mean square of 4.47. On their own k-mesh, these sums have 0.42 states per eV and atom at the Fermi level.", "The resistivity times λ is 12.9 × 10⁻¹⁶ Ω m² in the ab plane and 30.0 along c, with a harmonic mean of 16.0."]}, "run_times": {"this_property": ["r²SCAN single point with band energies (10 atoms, 200 k-points, bands at 50 k-points): 27 s on 4 vCPUs (Intel Xeon).", "r²SCAN single point with band energies, 4 runs (10 atoms, 200 k-points): from 16 s (bands at 252 k-points) to 68 s (bands at 320 k-points) on 16 vCPUs, summing to 2.7 min.", "BoltzTraP2, band interpolation and Boltzmann transport, 3 runs (10 atoms, 6 bands): from 5 s (50 irreducible k-points) to 7 s (252 irreducible k-points) on 4 vCPUs (Intel Xeon), summing to 17 s.", "Together these used 46 vCPU-minutes."]}}